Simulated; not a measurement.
{"formula": "RbCo2ScCl8", "space_group": "C2/m", "property": "magnetic ground state among collinear orders", "method": {"name": "r²SCAN+U+rVV10 (U = 2.3 eV on Co)", "program": "dft", "known_error": "On oxides and halides with a U in our tests, it told rightly whether a magnet has a net moment or is an antiferromagnet in 158 of 184, missed measured ordered moments by 0.3 μB on average, and gave an order to 10 of 11 that really have none. Its competing phases and elements may have used any of our builds. Put on one zero, their energies agreed within 0.13 meV per atom in nine of ten, but about one magnetic run in fifty ended in another state."}, "notes": ["The moments are spins alone, and a site's is that within a sphere whose radius is about 0.4 of its atom's shortest bond.", "A label such as Cl1 counts that element's sites, in the structure's order.", "In our tests on five chlorides and bromides, the gap in r²SCAN with a U was up to 1.5 eV too narrow."], "caution": "Some of these results are doubtful; see the notes after them.", "values": {"magnetic_order": "antiferromagnetic", "kind_of_order_is_decided_in_this_method": true, "net_moment_μB_per_formula_unit": 0.0, "site_moments_μB": {"Co": [2.57, -2.57], "Cl1": [0.03, -0.03], "Cl2": [0.06, -0.06], "Cl3": [0.04, -0.04]}, "list_of_orders": [{"order": "spins opposed in none of the Co–Co pairs at 4.77 Å, all at 5.38 Å and half at 5.65 Å", "energy_meV_per_magnetic_atom": -0.9}, {"order": "the ground state's order (spins opposed in all of the Co–Co pairs at 4.77 Å, all at 5.38 Å and all at 5.65 Å)", "energy_meV_per_magnetic_atom": -0.7}, {"order": "spins opposed in none of the Co–Co pairs at 4.77 Å, none at 5.38 Å and half at 5.65 Å", "energy_meV_per_magnetic_atom": -0.7}, {"order": "spins opposed in all of the Co–Co pairs at 4.77 Å, all at 5.38 Å and half at 5.65 Å", "energy_meV_per_magnetic_atom": -0.7}, {"order": "parallel spins", "energy_meV_per_magnetic_atom": 0}]}, "structure": {"cell": {"a": 10.15, "b": 7.045, "c": 9.146, "beta": 99.4}, "sites": [["Rb", "2a", 0, 0, 0], ["Co", "4i", 0.3909, 0, 0.7117], ["Sc", "2c", 0, 0, 0.5], ["Cl", "4i", 0.2419, 0, 0.4934], ["Cl", "4i", 0.3185, 0, 0.9263], ["Cl", "8j", 0.0336, 0.246, 0.6996]], "relaxed_in": "r²SCAN+U+rVV10 (U = 2.3 eV on Co)", "starting_structure": "a calculated one from the Alexandria database"}, "ground_state": {"method": "r²SCAN+U+rVV10", "program": "dft", "energy_above_hull_meV_per_atom": 81}, "notes_on_the_results": {"notes": ["By their coarse meshes of k-points, the list's energies can be several meV off.", "The lowest orders that were compared lie within 1 meV per magnetic atom of each other, so in this method the crystal would order only below about 10 K, if at all, unless other pairs of spins couple more strongly.", "Spins are opposed in all of the Co–Co pairs at 4.77 Å and in all at 5.38 Å. The spins form alternating (001) layers, 3.8 to 5.2 Å apart.", "This is the lowest state found from 18 collinear starts. The list's distances and energies, per Co, are from rougher runs with fewer k-points, on the structure relaxed from parallel spins. With the full k-points, and relaxed only where that promised a gain, this state lies 0.7 meV per Co below parallel spins. Relaxing this order promised next to no gain, so its structure is the one to which the parallel start relaxed. The order that is lowest in the list has no final run to set against this one, so the pattern of the opposed spins is in doubt. The list leaves out further states, from −0.6 up.", "The electrons with a U may settle in several states, and this is the lowest that a search found in this cell."]}}